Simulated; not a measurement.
{"formula": "TiPdPt2", "space_group": "P4/mmm", "property": "Bader charges", "method": {"name": "r²SCAN, with Bader's analysis of the density", "program": "our DFT code", "known_error": "In our tests on over 100 crystals, our DFT code's and VASP's mean charges of an element differed by 0.01 e in the median, and by about 0.3 e at most, in perchlorates, where our DFT code's match a calculation with all the electrons."}, "notes": ["A Bader charge is not an oxidation state: in a salt it's usually smaller, and in an alloy it also counts how the atoms share the space.", "Our own script averages the atoms' charges, and gives any maximum of the density on a bond between two like atoms of a non-metal or metalloid to those atoms.", "Electrons between the atoms, as in an electride, count as an atom's unless the density has a maximum there.", "The values leave out spin–orbit coupling."], "structure": {"cell": {"a": 3.925, "c": 3.882}, "sites": [["Ti", "1a", 0, 0, 0], ["Pd", "1c", 0.5, 0.5, 0], ["Pt", "2e", 0, 0.5, 0.5]], "relaxed_in": "r²SCAN", "starting_structure": "a calculated one from the Alexandria database"}, "values": {"mean_charges_e": {"Ti": 1.67, "Pd": -0.28, "Pt": -0.7}, "mean_basin_volumes_Å3": {"Ti": 9.0, "Pd": 15.1, "Pt": 17.9}}, "ground_state": {"method": "r²SCAN", "program": "our DFT code", "energy_above_hull_meV_per_atom": 5, "magnetic_order": "none"}, "run_times": {"this_property": ["Our DFT code, r²SCAN single point with Bader charges (4 atoms, 3,528 k-points): 16 s on 4 vCPUs (AMD EPYC)."]}}